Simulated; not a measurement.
{"formula": "K4Pd(PO4)2", "space_group": "C2/m", "property": "relaxed structure and formation energy", "method": {"name": "r²SCAN", "program": "dft", "known_error": "On oxides and halides in our tests, it missed measured formation enthalpies by 0.07 eV per atom and volumes by 1% on average. Its competing phases and elements may have used any of our builds. Put on one zero, their energies agreed within 0.13 meV per atom in nine of ten, but about one magnetic run in fifty ended in another state."}, "notes": ["The hull is built from a list of measured and predicted phases of these elements, in the same method. Most of those were relaxed by a learned potential and then loosely by DFT, which in a few left the potential's cell as it was.", "In our tests the cohesive energies of 22 transition metals missed by 0.4 eV per atom on average, and a compound carries its elements' errors in proportion.", "A label such as K1 counts that element's sites, in the structure's order.", "The formation energy is relative to bcc K, fcc Pd (ferromagnetic in r²SCAN, unlike the real metal; the moments lower that metal by about 10 meV per Pd atom), black P (measured enthalpies usually start from red P or else from white P, which lies higher) and O₂ molecules.", "In our tests on compounds of Rh, Ir, Pd, Pt or Au with oxygen or a halogen, the gap in r²SCAN was typically 30 to 50% narrower than HSE06's, which may itself be too wide."], "values": {"formation_energy_eV_per_atom": -2.194, "energy_above_hull_meV_per_atom": 6, "cohesive_energy_eV_per_atom": 4.66, "band_gap_eV": 2.44, "gap_is_direct": false, "least_direct_gap_eV": 2.47, "density_g_per_cm3": 2.99, "volume_Å3_per_atom": 16.74, "magnetic_order": "none", "dimensions_of_bonding": 3, "is_polar": false, "nearest_neighbours_Å": {"P–O": 1.52, "Pd–O": 2.05, "K–O": 2.67}, "neighbours": {"K1": "8 O (6 at 2.77 to 2.86 and 2 at 3.23 Å) [2 more O at 3.83 Å]", "K2": "5 O (1 at 2.67, 3 at 2.72 and 1 at 2.75 Å) [distorted KO₅ square pyramid; 2 more O at 3.34 Å]", "Pd": "4 O at 2.05 Å [PdO₄ square, angles 72 to 108°]", "P": "4 O (2 at 1.52 and 2 at 1.58 Å)", "O1": "1 P at 1.52 Å and 5 K (1 at 2.67, 2 at 2.78 and 2 at 3.23 Å)", "O2": "1 P at 1.52 Å and 4 K (1 at 2.72, 1 at 2.75 and 2 at 2.77 Å)", "O3": "1 P at 1.58 Å, 1 Pd at 2.05 Å (P–O–Pd 94°) and 2 K at 2.72 and 2.86 Å"}, "shortest_distances_of_other_pairs_Å": {"K–P": 3.32, "K–Pd": 3.35, "K–K": 3.42}, "lowest_mixture_of_other_formulas": [{"formula": "K4P2O7", "space_group": "C2", "share_of_atoms": 0.867, "formation_energy_eV_per_atom": -2.448, "structure_is_by_analogy": true}, {"formula": "PdO", "space_group": "P4_2/mmc", "share_of_atoms": 0.133, "formation_energy_eV_per_atom": -0.586, "structure_is_from": "the Materials Project"}], "energy_above_that_mixture_meV_per_atom": 6}, "structure": {"cell": {"a": 9.103, "b": 7.795, "c": 7.144, "beta": 97.87}, "sites": [["K", "4g", 0, 0.2511, 0], ["K", "4i", 0.3342, 0, 0.355], ["Pd", "2c", 0, 0, 0.5], ["P", "4i", 0.2273, 0, 0.7815], ["O", "4i", 0.2156, 0, 0.9917], ["O", "4i", 0.3873, 0, 0.7432], ["O", "8j", 0.1367, 0.1544, 0.6781]], "relaxed_in": "r²SCAN", "before_relaxation": {"source": "a calculated one from the Open Quantum Materials Database", "space_group": "P-1", "cell": {"a": 5.547, "b": 6.046, "c": 7.267, "alpha": 86.76, "beta": 80.2, "gamma": 80.61}, "sites": [["K", "2i", 0.2661, 0.7811, 0.5101], ["K", "2i", 0.3518, 0.3169, 0.1398], ["Pd", "1a", 0, 0, 0], ["P", "2i", 0.1833, 0.2707, 0.725], ["O", "2i", 0.0971, 0.7452, 0.1868], ["O", "2i", 0.223, 0.2471, 0.5126], ["O", "2i", 0.2696, 0.4791, 0.7831], ["O", "2i", 0.3177, 0.0511, 0.8212]]}}, "notes_on_the_results": {"notes": ["DFT reaches this structure both by itself and after a learned potential has taken the relaxation's first steps. No distortion of lower symmetry was looked for, except any that an order of spins or orbitals brings, so the crystal may be unstable against one.", "The crystal's relaxation began in space group P-1 with 15 atoms in the primitive cell, and ended within 0.03 Å of the higher symmetry of space group C2/m.", "Through its 4 O, Pd shares edges with 2 P. Through its 4 O, P shares an edge with 1 Pd. That count leaves out K.", "No other structure of this formula was found to lie lower.", "No moments survive from a start with parallel spins.", "The band gap is indirect, from a point near k = (0.73, 0.04, 0.41) to the zone-boundary point k = (0, 0, 0.5). The least direct gap lies at a point near k = (0.41, 0.22, 0.38). Here k is in the reciprocal axes of the conventional cell."]}, "run_times": {"relaxation_and_ground_state": ["The learned potential PET-MAD, first guess at the structure, which DFT may not use (15 atoms): 16 s on 4 vCPUs (AMD EPYC).", "r²SCAN single point, 2 runs (15 atoms, 48 k-points, spin-polarised): 11 to 20 s each on 4 vCPUs.", "r²SCAN relaxation, 4 runs (15 atoms): from 23 s (32 k-points, 2 steps) to 56 s (48 k-points, 9 steps) on 4 vCPUs (Intel Xeon), summing to 2.2 min.", "r²SCAN single point with band energies, 2 runs (15 atoms, 48 k-points): 14 s (bands at 85 k-points) and 19 s (bands at 156 k-points) on 16 vCPUs (Intel Xeon).", "Together these used 21 vCPU-minutes."]}}